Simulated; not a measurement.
{"formula": "Cs4U2V2O13", "space_group": "Pmmn", "property": "band gap", "method": {"name": "HSE06, without phonons or spin–orbit coupling, but for the values that name the coupling", "program": "dft", "known_error": ""}, "notes": ["The change that spin–orbit coupling makes to the gap is from HSE06 made self-consistent with it.", "HSE06's band edges weren't searched for again with the coupling, so its gap with that may really be narrower."], "caution": "The crystal's structure or ground state is in some doubt; see the notes after the results.", "structure": {"origin_choice": 2, "cell": {"a": 8.449, "b": 13.66, "c": 7.189}, "sites": [["Cs", "2a", 0.25, 0.25, 0.2309], ["Cs", "2b", 0.25, 0.75, 0.8708], ["Cs", "4e", 0.25, 0.5542, 0.4877], ["U", "4c", 0, 0, 0], ["V", "4f", 0.0413, 0.25, 0.7148], ["O", "2a", 0.25, 0.25, 0.6688], ["O", "4e", 0.25, 0.5116, 0.9548], ["O", "4f", 0.5516, 0.25, 0.5142], ["O", "8g", -0.011, 0.1481, 0.8386], ["O", "8g", 0.0322, 0.0677, 0.2204]], "relaxed_in": "r²SCAN", "starting_structure": "a measured one from the Crystallography Open Database"}, "values": {"band_gap_eV": 3.96, "gap_type": "direct", "valence_top_at": "Γ", "conduction_bottom_at": "Γ", "least_direct_gap_eV": 3.96, "band_gap_with_spin_orbit_eV": 3.42, "least_direct_gap_with_spin_orbit_eV": 3.42}, "ground_state": {"method": "r²SCAN", "program": "dft", "energy_above_hull_meV_per_atom": 0, "band_gap_eV": 2.42, "band_gap_with_spin_orbit_eV": 1.89, "magnetic_order": "none"}, "notes_on_the_results": {"notes": ["A uranyl group also absorbs light from about 2.5 eV (Skrodzki et al., 2018, Sci. Rep. 8, 11629), by an excitation within the group, which a band gap leaves out.", "The remaining notes are on the crystal's structure and ground state.", "The ground state's band edges weren't searched for again with spin–orbit coupling, so its gap with that may be too wide."]}, "run_times": {"this_property": ["HSE06 single point with band energies (42 atoms, 12 k-points, bands at 7 k-points): 7.5 min on 32 vCPUs (AMD EPYC).", "HSE06 single point (42 atoms, 4 k-points): 2.0 min on 16 vCPUs (AMD EPYC).", "HSE06+SOC single point (42 atoms, 4 k-points): 22 min on 32 vCPUs (AMD EPYC).", "Together these used 16 vCPU-hours."]}}